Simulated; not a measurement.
{"formula": "Sr3PdIn2", "space_group": "Pnma", "property": "relaxed structure and formation energy", "method": {"name": "r²SCAN", "program": "dft", "known_error": "On alloys and other crystals with few anions or none in our tests, it missed measured formation enthalpies by 0.05 eV per atom and volumes by 1.5% on average. Its competing phases and elements may have used any of our builds. Put on one zero, their energies agreed within 0.13 meV per atom in nine of ten, but about one magnetic run in fifty ended in another state."}, "notes": ["A learned potential took the relaxation's first steps, and DFT finished it. No distortion of lower symmetry was looked for, except any that an order of spins or orbitals brings, so the crystal may be unstable against one.", "The hull is built from a list of measured and predicted phases of these elements, in the same method. Most of those were relaxed by a learned potential and then loosely by DFT, which in a few left the potential's cell as it was.", "In our tests the cohesive energies of 22 transition metals missed by 0.4 eV per atom on average, and a compound carries its elements' errors in proportion.", "The states at the Fermi level are averaged over about 0.1 eV.", "A label such as Sr1 counts that element's sites, in the structure's order.", "The formation energy is relative to fcc Sr (ferromagnetic in r²SCAN, unlike the real metal; the moments lower that metal by about 8 meV per Sr atom), fcc Pd (ferromagnetic in r²SCAN, unlike the real metal; the moments lower that metal by about 10 meV per Pd atom) and tetragonal In.", "Our list of phases has no other structure of this formula, so none was compared."], "structure": {"cell": {"a": 13.302, "b": 4.657, "c": 13.166}, "sites": [["Sr", "4c", 0.0533, 0.25, 0.1197], ["Sr", "4c", 0.2198, 0.25, 0.7992], ["Sr", "4c", 0.3911, 0.25, 0.053], ["Pd", "4c", 0.12, 0.25, 0.3712], ["In", "4c", 0.2926, 0.25, 0.4975], ["In", "4c", 0.4733, 0.25, 0.804]], "relaxed_in": "r²SCAN", "before_relaxation": {"source": "a calculated one from the Alexandria database", "space_group": "Pnma", "cell": {"a": 13.305, "b": 4.768, "c": 12.928}, "sites": [["Sr", "4c", 0.0525, 0.25, 0.1193], ["Sr", "4c", 0.2214, 0.25, 0.7981], ["Sr", "4c", 0.3905, 0.25, 0.0542], ["Pd", "4c", 0.1194, 0.25, 0.3707], ["In", "4c", 0.2932, 0.25, 0.4994], ["In", "4c", 0.4753, 0.25, 0.8029]]}}, "values": {"formation_energy_eV_per_atom": -0.546, "energy_above_hull_meV_per_atom": 50, "cohesive_energy_eV_per_atom": 2.93, "band_gap_eV": 0.0, "states_at_fermi_level_per_eV_per_atom": 0.76, "unenhanced_sommerfeld_coefficient_mJ_per_K2_per_mol_of_atoms": 1.79, "density_g_per_cm3": 4.88, "volume_Å3_per_atom": 33.98, "magnetic_order": "none", "dimensions_of_bonding": 3, "is_polar": false, "nearest_neighbours_Å": {"Pd–In": 2.78, "Sr–Pd": 3.21, "Sr–In": 3.37}, "neighbours": {"Sr1": "5 In (2 at 3.38, 2 at 3.49 and 1 at 3.80 Å), 1 Pd at 3.43 Å and 2 Sr at 4.17 Å", "Sr2": "2 Pd at 3.30 Å, 5 In (4 at 3.37 to 3.55 and 1 at 4.09 Å) and 3 Sr (1 at 4.04 and 2 at 4.26 Å)", "Sr3": "3 Pd (1 at 3.21 and 2 at 3.34 Å), 5 In (2 at 3.45, 1 at 3.46 and 2 at 3.50 Å) and 5 Sr (2 at 3.97, 1 at 4.04 and 2 at 4.26 Å)", "Pd": "3 In (2 at 2.78 and 1 at 2.84 Å) and 6 Sr at 3.21 to 3.43 Å", "In1": "1 Pd at 2.84 Å and 8 Sr at 3.45 to 4.09 Å", "In2": "2 Pd at 2.78 Å (114° apart) and 7 Sr at 3.37 to 3.55 Å"}, "lowest_mixture_of_other_formulas": [{"formula": "SrIn", "space_group": "Fdd2", "share_of_atoms": 0.5, "formation_energy_eV_per_atom": -0.564, "structure_is_from": "the Materials Project"}, {"formula": "Sr2Pd2In", "space_group": "C2/c", "share_of_atoms": 0.278, "formation_energy_eV_per_atom": -0.71, "structure_is_from": "the Materials Project"}, {"formula": "Sr5Pd2In", "space_group": "I4/mcm", "share_of_atoms": 0.222, "formation_energy_eV_per_atom": -0.525, "structure_is_from": "Alexandria"}], "energy_above_that_mixture_meV_per_atom": 50}, "notes_on_the_results": {"notes": ["No moments survive from a start with parallel spins."]}, "run_times": {"relaxation_and_ground_state": ["The learned potential PET-MAD, first guess at the structure, which DFT may not use (24 atoms): 16 s on 4 vCPUs (AMD EPYC).", "r²SCAN single point, 2 runs (24 atoms): 42 s (40 k-points, light settings) and 1.7 min (12 k-points, spin-polarised) on 4 vCPUs (Intel Xeon).", "r²SCAN single point, 2 runs (24 atoms): 11 s (40 k-points, spin-polarised, light settings) and 34 s (108 k-points) on 16 vCPUs.", "r²SCAN relaxation (24 atoms, 48 k-points, 5 steps): 18 s on 16 vCPUs (AMD EPYC).", "r²SCAN single point with band energies (24 atoms, 81 k-points, bands at 87 k-points): 60 s on 16 vCPUs (Intel Xeon).", "Together these used 43 vCPU-minutes."]}}